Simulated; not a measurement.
{"formula": "AgIO4", "space_group": "I4_1/a", "property": "Seebeck coefficient against doping and temperature", "of": {"carriers": "electrons"}, "method": {"name": "Boltzmann equation at a constant relaxation time, on HSE06's bands with spin–orbit coupling, as our own script fitted them to its levels and r²SCAN's", "program": "The DFT code and BoltzTraP2 26.3.1", "known_error": "In our tests on 16 doped crystals with gaps under 1 eV in r²SCAN, it missed 66 measured coefficients by 20 μV/K in the median, and nine in ten by under 70."}, "notes": ["BoltzTraP2 interpolated the bands from 115 k-points that symmetry leaves distinct, and misses further points near the edges by about 1 meV.", "Each mass is that of one parabolic band with as many electrons and the same conductivity or Seebeck coefficient.", "The values without an axis are for grains of all orientations side by side.", "While one sign of carrier conducts, the coefficient depends on how the relaxation time changes with energy, and not on its length. The second set of values has scattering in proportion to the density of states, which in doped crystals missed measurements by more, nearly always falling short, and sometimes had the wrong sign.", "The highest power factor is sought among the dopings of 10¹⁷ to 10²¹ per cm³ that give the coefficient the carriers' own sign, and leave the Fermi level within 0.5 eV of the gap.", "Doping only moves the Fermi level in the static crystal's bands, which is crude at 10²¹ per cm³. Phonon drag and polarons are left out, and whether the crystal can be so doped or so heated isn't calculated.", "The remaining notes are on the crystal's structure and ground state.", "A real form can lie above another if it is made at high pressure or temperature. DFT can also misrank two forms, as r²SCAN puts rutile above anatase, and hcp Co above bcc.", "r²SCAN puts Cu's and Ag's filled d levels too high, so such a compound's gap is typically 0.8 to 1.5 eV too narrow, and can close."], "caution": "Some of these results are doubtful; see the notes after them.", "structure": {"origin_choice": 2, "cell": {"a": 5.359, "c": 11.878}, "sites": [["Ag", "4a", 0, 0.25, 0.125], ["I", "4b", 0, 0.25, 0.625], ["O", "16f", 0.1499, 0.0125, 0.7071]], "relaxed_in": "r²SCAN", "starting_structure": "a calculated one from the Materials Project"}, "values": {"net_doping_per_cm3": [1e+18, 1e+19, 1e+20, 1e+21], "seebeck_coefficient_microvolt_per_K": {"300 K": [-372, -184, -54, null], "600 K": [-462, -267, -103, null], "900 K": [-516, -320, -142, null]}, "seebeck_coefficient_with_scattering_by_density_of_states_microvolt_per_K": {"300 K": [-322, -143, -32, null], "600 K": [-411, -219, -66, null], "900 K": [-463, -268, -96, null]}, "seebeck_coefficient_by_axis_microvolt_per_K": {"a": {"300 K": [-372, -184, -54, null], "600 K": [-462, -267, -103, null], "900 K": [-516, -320, -142, null]}, "c": {"300 K": [-372, -184, -55, null], "600 K": [-462, -267, -103, null], "900 K": [-516, -320, -142, null]}}, "conductivity_over_relaxation_time_1e18_per_ohm_m_s": {"300 K": [0.071, 0.71, 6.5, null], "600 K": [0.069, 0.68, 6.4, null], "900 K": [0.066, 0.65, 6.2, null]}, "conductivity_over_relaxation_time_by_axis_1e18_per_ohm_m_s": {"a": {"300 K": [0.073, 0.72, 6.7, null], "600 K": [0.07, 0.7, 6.5, null], "900 K": [0.067, 0.67, 6.4, null]}, "c": {"300 K": [0.068, 0.67, 6.2, null], "600 K": [0.065, 0.65, 6.1, null], "900 K": [0.063, 0.62, 5.9, null]}}, "undoped_seebeck_coefficient_microvolt_per_K": {"900 K": -827}, "undoped_seebeck_coefficient_with_scattering_by_density_of_states_microvolt_per_K": {"900 K": -846}, "undoped_seebeck_coefficient_by_axis_microvolt_per_K": {"a": {"900 K": -805}, "c": {"900 K": -878}}, "undoped_conductivity_over_relaxation_time_1e18_per_ohm_m_s": {"900 K": 0.00078}, "undoped_conductivity_over_relaxation_time_by_axis_1e18_per_ohm_m_s": {"a": {"900 K": 0.00081}, "c": {"900 K": 0.00073}}, "undoped_carriers_of_each_sign_per_cm3": {"900 K": 1.1e+16}, "fermi_level_above_the_conduction_band_bottom_eV": {"300 K": [-0.04, 0.03, 0.19, null], "600 K": [-0.15, -0.02, 0.18, null], "900 K": [-0.27, -0.09, 0.16, null]}, "conductivity_mass_in_electron_masses": {"300 K": [0.4, 0.4, 0.43, null], "600 K": [0.41, 0.41, 0.44, null], "900 K": [0.43, 0.43, 0.45, null]}, "seebeck_mass_in_electron_masses": {"300 K": [0.39, 0.39, 0.4, null], "600 K": [0.39, 0.39, 0.4, null], "900 K": [0.4, 0.4, 0.4, null]}, "highest_power_factor_over_relaxation_time_1e10_W_per_m_K2_s": {"300 K": 2.6, "600 K": 7.0, "900 K": 12}, "doping_at_that_power_factor_per_cm3": {"300 K": 2e+19, "600 K": 6e+19, "900 K": 1e+20}, "seebeck_coefficient_at_that_power_factor_microvolt_per_K": {"300 K": -135, "600 K": -135, "900 K": -137}, "gap_of_these_bands_eV": 1.62}, "ground_state": {"method": "r²SCAN", "program": "dft", "energy_above_hull_meV_per_atom": 147, "magnetic_order": "none"}, "notes_on_the_results": {"notes": ["The bands are r²SCAN's, corrected by a fit to HSE06's own levels at 36 k-points. Near the edges the fit misses a point that is left out of it by about 2 meV, on average.", "The bands have a gap of 1.62 eV, against a gap of 0.41 eV in r²SCAN with spin–orbit coupling.", "Within 0.3 eV of their bottom, the conduction bands have minima at Γ (one valley).", "The undoped values hang on the gap, and the coefficient above all on the assumption that electrons and holes have the same relaxation time. At 900 K they hold only for a perfect crystal, since a real one's defects can outnumber so few carriers. At 900 K the coefficient can be tens of μV/K off, since the sums count no state over 18 kT from the Fermi level. At 300 and 600 K the gap is too wide for the sums to give them.", "A null Seebeck coefficient at one doping is where the Fermi level would lie over 0.5 eV beyond the gap, which wasn't calculated.", "The remaining notes are on the crystal's structure and ground state.", "Another structure of this formula, one built by analogy with a form of CuIO₄, in space group Pnma, lies 28 meV per atom below the crystal."]}, "run_times": {"this_property": ["r²SCAN+SOC single point with band energies, 5 runs (12 atoms, 128 k-points): from 6 s (bands at 6 k-points) to 22 s (bands at 84 k-points) on 16 vCPUs, summing to 69 s.", "Gaussian-process model of a hybrid's correction to the bands, 3 runs: 1 s each on 4 vCPUs (AMD EPYC), summing to 3 s.", "HSE06+SOC single point with band energies, 2 runs (12 atoms, 3×3×3 k-mesh, light settings): 95 s (bands at 12 k-points) and 2.0 min (bands at 18 k-points) on 16 vCPUs (Intel Xeon).", "BoltzTraP2, band interpolation and Boltzmann transport (12 atoms, 11 bands, 115 irreducible k-points): 5 s on 4 vCPUs (AMD EPYC).", "BoltzTraP2, band interpolation and search for valleys (12 atoms, 11 bands, 115 irreducible k-points): 2 s on 4 vCPUs (AMD EPYC).", "Together these used 76 vCPU-minutes."]}}